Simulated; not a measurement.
{"material": "amorphous Zr₀.₉P₀.₁O₂.₀₅ on 4H-SiC", "family": "amorphous insulators on GaN and silicon carbide", "design": {"channel": "4H-SiC", "host": "Zr", "guest": "P", "share": 0.1, "nitrogen": 0}, "what": "one cell of amorphous Zr₀.₉P₀.₁O₂.₀₅", "formula": "Zr31O72P4", "method": "Quenched from the melt with the learned potential PET-MAD, which also gave the vibrations, and relaxed with its cell in r²SCAN (our DFT code). The gap with vibrations is from one snapshot, so its difference from the gap at rest is noisy. A gap is at Γ. It passes over one filled level for every 20 anions, and up to as many empty ones that are spread over fewer than ten atoms. The optical permittivity is from r²SCAN in VASP.", "check_against_measurements": {"summary": "Barriers for holes were compared with 18 photoemission values from three groups, mostly of simple oxides on GaN. A change of insulator within one group's values was 0.63 eV off, against 1.03 eV for predicting no change, but among the metal oxides alone it was hardly better than predicting no change. Barriers for electrons failed the same check (1.6 eV off, no better than no change), and oxynitrides, the interface's own dipole and the other properties are unchecked.", "properties": {"barrier for holes": {"bar": "missed, with an error in a change of 0.63 eV, where 0.5 was allowed and predicting no change gives 1.03", "least_change_taken_as_resolved": "0.65 eV"}}, "failed": {"barrier for electrons": "an error in a change of 1.63 eV, against a bar of 0.50 and 1.60 for predicting no change"}}, "known_limit": "Against 12 measured cases on GaN and SiC, ten of this method's conduction edges were within about 0.8 eV, as often high as low. MgO's was about 3 eV too low, and that of an oxide of Al and Ti 1.5 eV too high. So a change in the barrier for electrons between insulators was no better than predicting none.", "caveats": ["By our own rule, a cell is partly crystallised if its cations' strongest Bragg peak is over half a perfect crystal's. Glassy ones have 0.15 to 0.4 of it, and some lie between.", "The hybrid's gaps of these glasses can miss those of real films by about 2 eV either way. Silica's is 9.9 eV against a measured 8.9 (Afanas'ev and Stesmans, 2000), and MgO's barriers on GaN are 2.3 eV for holes and 0.1 for electrons, against a measured 1.2 and 2.8 (Supardan and colleagues, 2019)."], "quench_ps": 13.8, "partly_crystallised": false, "density_g_cm3": 4.903, "optical_permittivity_zz": 4.158, "gap_ev": {"r2scan": 4.23, "hse06": 5.336, "dielectric_dependent_pbe0": 6.013, "dielectric_dependent_pbe0_with_vibrations": 5.779}, "cations": {"P": {"anions_around": 4.0, "median_bond_angstrom": 1.548}, "Zr": {"anions_around": 6.677, "median_bond_angstrom": 2.143}}, "largest_force_left_ev_angstrom": 0.397, "structure_from_learned_potential": {"lattice_angstrom": [[11.218, 0.0, 0.0], [0.0, 11.218, 0.0], [0.0, 0.0, 11.218]], "sites_fractional": [["O", 0.195, 0.0064, 0.8208], ["O", 0.4459, 0.308, 0.185], ["O", 0.247, 0.72, 0.9199], ["O", 0.3873, 0.5372, 0.956], ["O", 0.7568, 0.7908, 0.5479], ["O", 0.3492, 0.8002, 0.2392], ["Zr", 0.5666, 0.1706, 0.0945], ["Zr", 0.6103, 0.6683, 0.2337], ["Zr", 0.3555, 0.7274, 0.0623], ["Zr", 0.035, 0.2147, 0.1167], ["Zr", 0.3682, 0.027, 0.8918], ["Zr", 0.4857, 0.4885, 0.4959], ["Zr", 0.1105, 0.5039, 0.0774], ["O", 0.289, 0.3912, 0.7686], ["O", 0.1301, 0.5179, 0.65], ["O", 0.5413, 0.7825, 0.0856], ["Zr", 0.9035, 0.6412, 0.2578], ["O", 0.0715, 0.8766, 0.015], ["O", 0.9694, 0.8067, 0.2137], ["Zr", 0.3107, 0.6301, 0.3261], ["O", 0.5856, 0.4771, 0.2602], ["O", 0.8156, 0.4815, 0.8596], ["Zr", 0.9903, 0.4843, 0.7862], ["P", 0.1885, 0.0393, 0.4429], ["O", 0.0236, 0.3215, 0.7609], ["O", 0.5102, 0.8202, 0.6064], ["O", 0.4795, 0.6402, 0.4004], ["O", 0.9695, 0.7647, 0.8464], ["O", 0.9476, 0.6645, 0.437], ["O", 0.2227, 0.6206, 0.1564], ["Zr", 0.488, 0.4504, 0.0831], ["Zr", 0.6411, 0.5599, 0.8344], ["O", 0.9753, 0.3733, 0.0333], ["Zr", 0.2425, 0.3902, 0.5719], ["O", 0.3536, 0.9106, 0.026], ["O", 0.8875, 0.4331, 0.4251], ["O", 0.0618, 0.0719, 0.4802], ["O", 0.1956, 0.7253, 0.7074], ["Zr", 0.4059, 0.1257, 0.555], ["O", 0.298, 0.1954, 0.9034], ["O", 0.3786, 0.8827, 0.7727], ["O", 0.8225, 0.4741, 0.1885], ["O", 0.2286, 0.2163, 0.6315], ["Zr", 0.4369, 0.2971, 0.802], ["O", 0.6437, 0.5082, 0.0158], ["O", 0.9972, 0.0919, 0.7307], ["O", 0.4271, 0.306, 0.5508], ["O", 0.9571, 0.0656, 0.1772], ["P", 0.7198, 0.141, 0.5029], ["O", 0.1015, 0.3694, 0.4506], ["O", 0.9749, 0.2865, 0.2851], ["P", 0.0049, 0.3961, 0.3604], ["O", 0.5561, 0.4277, 0.761], ["O", 0.1951, 0.69, 0.4389], ["Zr", 0.1455, 0.19, 0.7919], ["O", 0.994, 0.8476, 0.624], ["O", 0.4161, 0.0966, 0.177], ["O", 0.1812, 0.1103, 0.1514], ["O", 0.8181, 0.9531, 0.984], ["O", 0.6038, 0.8295, 0.3249], ["O", 0.6661, 0.4649, 0.4956], ["Zr", 0.0773, 0.6882, 0.5686], ["O", 0.0252, 0.1485, 0.9476], ["O", 0.7732, 0.0174, 0.4569], ["O", 0.1282, 0.5226, 0.8961], ["O", 0.7015, 0.636, 0.6885], ["O", 0.7669, 0.7224, 0.1448], ["Zr", 0.2956, 0.2251, 0.2284], ["Zr", 0.8715, 0.0906, 0.8742], ["Zr", 0.7909, 0.6026, 0.5245], ["Zr", 0.0784, 0.9461, 0.1831], ["O", 0.548, 0.0552, 0.9447], ["O", 0.6952, 0.2851, 0.1548], ["Zr", 0.4692, 0.9346, 0.2401], ["Zr", 0.9266, 0.013, 0.5927], ["O", 0.4432, 0.6033, 0.1715], ["Zr", 0.6229, 0.8987, 0.4855], ["O", 0.1806, 0.9514, 0.3401], ["Zr", 0.6424, 0.9003, 0.9906], ["O", 0.2665, 0.996, 0.5451], ["O", 0.9742, 0.6198, 0.0732], ["O", 0.1849, 0.3416, 0.1436], ["Zr", 0.2879, 0.5795, 0.7904], ["O", 0.512, 0.2978, 0.9663], ["O", 0.7494, 0.74, 0.9068], ["Zr", 0.1398, 0.8376, 0.839], ["O", 0.9213, 0.6123, 0.6622], ["O", 0.6227, 0.0014, 0.1484], ["O", 0.4388, 0.1271, 0.7304], ["O", 0.4737, 0.6819, 0.7881], ["O", 0.3258, 0.4553, 0.3992], ["O", 0.473, 0.0012, 0.4093], ["O", 0.0435, 0.5009, 0.2764], ["Zr", 0.7262, 0.3914, 0.3161], ["O", 0.6901, 0.2253, 0.4018], ["O", 0.2613, 0.1548, 0.3984], ["O", 0.7786, 0.2225, 0.9385], ["Zr", 0.7941, 0.3887, 0.0247], ["Zr", 0.9033, 0.7793, 0.0227], ["P", 0.4898, 0.8117, 0.7412], ["O", 0.7445, 0.6234, 0.3498], ["O", 0.5973, 0.8666, 0.8048], ["O", 0.6038, 0.094, 0.5635], ["O", 0.8158, 0.1813, 0.5891], ["O", 0.8111, 0.964, 0.7346], ["O", 0.3666, 0.5375, 0.6191], ["Zr", 0.8197, 0.7808, 0.7368]]}, "structure_after_r2scan": {"lattice_angstrom": [[11.646, 0.083, 0.007], [0.083, 11.218, 0.043], [0.007, 0.043, 10.64]], "sites_fractional": [["O", 0.2098, 0.0155, 0.852], ["O", 0.4605, 0.2984, 0.1968], ["O", 0.2562, 0.7105, 0.9169], ["O", 0.4377, 0.5659, 0.9523], ["O", 0.7422, 0.7862, 0.5619], ["O", 0.3867, 0.756, 0.2687], ["Zr", 0.5694, 0.1586, 0.1013], ["Zr", 0.563, 0.6612, 0.2738], ["Zr", 0.3586, 0.7, 0.0739], ["Zr", 0.0378, 0.2199, 0.1206], ["Zr", 0.3741, 0.0365, 0.9402], ["Zr", 0.514, 0.4756, 0.5702], ["Zr", 0.0982, 0.5154, 0.0828], ["O", 0.2864, 0.4131, 0.7643], ["O", 0.1206, 0.5323, 0.6341], ["O", 0.5467, 0.7461, 0.0955], ["Zr", 0.8798, 0.6558, 0.2471], ["O", 0.0911, 0.8883, 0.0339], ["O", 0.9779, 0.8171, 0.2297], ["Zr", 0.312, 0.5856, 0.3569], ["O", 0.6053, 0.4851, 0.2369], ["O", 0.8377, 0.4619, 0.8333], ["Zr", 0.9962, 0.4789, 0.7763], ["P", 0.2222, 0.0306, 0.4346], ["O", 0.065, 0.3263, 0.7241], ["O", 0.5129, 0.88, 0.6347], ["O", 0.48, 0.6025, 0.4294], ["O", 0.9861, 0.818, 0.8413], ["O", 0.9282, 0.6622, 0.4307], ["O", 0.218, 0.6173, 0.1596], ["Zr", 0.5153, 0.4374, 0.0829], ["Zr", 0.5914, 0.5978, 0.8416], ["O", 0.9792, 0.3787, 0.0235], ["Zr", 0.2199, 0.3794, 0.5686], ["O", 0.3545, 0.8896, 0.065], ["O", 0.8751, 0.4362, 0.4338], ["O", 0.0891, 0.0359, 0.4333], ["O", 0.1764, 0.7448, 0.6946], ["Zr", 0.4187, 0.1205, 0.5694], ["O", 0.2942, 0.2093, 0.9163], ["O", 0.368, 0.8866, 0.8054], ["O", 0.8222, 0.4854, 0.1757], ["O", 0.2597, 0.2144, 0.6482], ["Zr", 0.4171, 0.2954, 0.7977], ["O", 0.6551, 0.4998, 0.9825], ["O", 0.0177, 0.0853, 0.7138], ["O", 0.4508, 0.3034, 0.5786], ["O", 0.965, 0.0678, 0.1808], ["P", 0.7309, 0.1434, 0.4911], ["O", 0.075, 0.3524, 0.4558], ["O", 0.9453, 0.2942, 0.2792], ["P", 0.9862, 0.397, 0.3623], ["O", 0.5202, 0.4479, 0.7581], ["O", 0.1833, 0.6861, 0.4188], ["Zr", 0.1507, 0.1831, 0.8002], ["O", 0.9792, 0.8538, 0.5844], ["O", 0.403, 0.0975, 0.1408], ["O", 0.1771, 0.1259, 0.1787], ["O", 0.8165, 0.9673, 0.9836], ["O", 0.5827, 0.8297, 0.347], ["O", 0.6658, 0.4471, 0.4846], ["Zr", 0.0642, 0.6945, 0.5456], ["O", 0.025, 0.1546, 0.9429], ["O", 0.7798, 0.0172, 0.4451], ["O", 0.1213, 0.537, 0.89], ["O", 0.6587, 0.6005, 0.6693], ["O", 0.7765, 0.7758, 0.1381], ["Zr", 0.2966, 0.2547, 0.2349], ["Zr", 0.8771, 0.0898, 0.8618], ["Zr", 0.7788, 0.5934, 0.5265], ["Zr", 0.0873, 0.9535, 0.2101], ["O", 0.5523, 0.0276, 0.9549], ["O", 0.6887, 0.2936, 0.134], ["Zr", 0.4421, 0.9299, 0.2497], ["Zr", 0.9422, 0.0238, 0.5656], ["O", 0.4193, 0.5557, 0.1907], ["Zr", 0.6318, 0.9115, 0.4946], ["O", 0.2524, 0.9473, 0.3235], ["Zr", 0.6551, 0.8727, 0.0221], ["O", 0.2757, 0.9927, 0.5581], ["O", 0.9676, 0.6405, 0.0679], ["O", 0.1785, 0.3514, 0.1372], ["Zr", 0.264, 0.5935, 0.7613], ["O", 0.5108, 0.2848, 0.9593], ["O", 0.7671, 0.756, 0.8928], ["Zr", 0.161, 0.8483, 0.8527], ["O", 0.9131, 0.627, 0.6686], ["O", 0.6058, 0.9899, 0.1743], ["O", 0.4427, 0.1167, 0.7539], ["O", 0.4299, 0.6855, 0.7191], ["O", 0.2857, 0.3993, 0.3709], ["O", 0.4745, 0.0176, 0.4163], ["O", 0.0299, 0.5015, 0.2805], ["Zr", 0.7323, 0.3885, 0.3044], ["O", 0.6944, 0.2188, 0.3791], ["O", 0.2768, 0.1557, 0.4075], ["O", 0.7894, 0.2247, 0.9142], ["Zr", 0.8027, 0.3903, 0.9997], ["Zr", 0.9222, 0.8144, 0.0273], ["P", 0.4653, 0.815, 0.7492], ["O", 0.728, 0.6352, 0.3493], ["O", 0.5604, 0.7936, 0.8495], ["O", 0.6238, 0.1034, 0.5665], ["O", 0.8306, 0.1892, 0.5681], ["O", 0.8215, 0.9777, 0.7124], ["O", 0.328, 0.5257, 0.565], ["Zr", 0.8418, 0.7951, 0.7287]]}, "run_times": ["r²SCAN and HSE06 on the channel's crystal in our DFT code (8 atoms): 8 s on 16 vCPUs (Intel Xeon).", "melt, quench and vibrations of the glass with PET-MAD, 6 runs (107 atoms): 3,050 to 3,135 s each on 4 vCPUs (AMD EPYC).", "r²SCAN relaxation of the glass in our DFT code, 6 runs (107 atoms): 244 to 1,217 s each on 16 vCPUs (AMD EPYC, Intel Xeon).", "levels of the glass in our DFT code, once with HSE06 and twice with dielectric-dependent PBE0, 6 runs (107 atoms): 232 to 484 s each on 16 vCPUs (AMD EPYC, Intel Xeon).", "melt and quench of the insulator on the channel with PET-MAD, 10 runs (287 atoms): 834 to 2,010 s each on 16 vCPUs (AMD EPYC, Intel Xeon).", "r²SCAN relaxation of the stack in our DFT code, 10 runs (383 atoms): 207 to 511 s each on 16 vCPUs (AMD EPYC, Intel Xeon)."]}